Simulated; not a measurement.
{"material": "amorphous Sb₃₄Ge₁₉Se₂₄Te₂₃", "family": "selector and phase-change alloys", "design": {"base": "Sb", "second": "Ge", "second_percent": 19, "third": "Te", "third_percent": 23, "fourth": "Se", "fourth_percent": 24}, "nominal_atomic_percent": {"Ge": 19.0, "Sb": 34.0, "Se": 24.0, "Te": 23.0}, "method": "One cell of this glass, which learned potentials quenched from the melt and DFT then relaxed. One cell's values scatter about the glass's. The melts were cooled under a load, which was chosen to bring six trial glasses near their measured densities. So fast a quench leaves more disorder than a real glass has, and the composition may really crystallise or unmix. VASP then calculated the cells in r²SCAN+rVV10 at one k-point, without spin. A cell counts as relaxed if no force is over 0.15 eV/Å. A learned potential proposes how the ions follow a strain or a field, and directions in which it slides are pinned. That can leave one cell's modulus a fifth too high. The moduli are Voigt's averages, an upper bound. Neighbours are counted within 0.4 Å of the sum of their covalent radii but not across four-membered rings, and their means are over the atoms. The mean bond length averages each kind of bond's median. The formation energy is from the elements' crystals and molecules, whose runs had their own cutoff and k-meshes, with no correction. The electrons' responses are plain r²SCAN's. The spectrum is of independent electrons on a finer mesh, with the empty bands raised by HSE06's shift. Tauc's line is fitted where α is 100,000 to 400,000 per cm. The index is at 1550 nm, from that spectrum alone. The index leaves out the defects' absorption, below the Tauc gap or under 0.25 eV in r²SCAN. A nearly gapless cell's index can be a fifth from the others'.", "check_against_measurements": {"summary": "Against measurements on chalcogenide films and glasses, this method's mean error, and its root-mean-square error in a change, were: density 3% low and 4% (32 cases, and 1 with no value); Young's modulus 14% low and 20% (32 cases); index 7% high and 11% (18 cases); dielectric constant κ 4% high and 24% (8 cases, and 2 with no value); Tauc gap 22% low and 29% (27 cases). Over amorphous materials of all sorts, they were 1% high and 2% for 50 bond lengths, and 1% high and 13% for 53 coordination numbers. Between like materials the Tauc gap did no better than predicting no change. There were too few cases to judge dielectric constant κ. No formation energy or thermal conductivity was compared.", "properties": {"density": {"bar": "met", "least_change_taken_as_resolved": "10%"}, "Young's modulus": {"bar": "missed, with an error in a change of 20%, against a bar of 13% and 44% for predicting no change", "least_change_taken_as_resolved": "22%"}, "refractive index": {"bar": "missed, with an error in a change of 11%, against a bar of 3.5% and 22% for predicting no change", "least_change_taken_as_resolved": "13%"}, "mean bond length": {"bar": "missed, with an error in a change of 2.7% among films, against a bar of 2% and 22% for predicting no change", "least_change_taken_as_resolved": "4%"}, "mean coordination number": {"bar": "missed, with an error in a change of 13% (15% among films), against a bar of 10% and 69% for predicting no change", "least_change_taken_as_resolved": "17%"}}, "failed": {"Tauc gap, between like materials": "an error in a change of 29%, against a bar of 9% and 24% for predicting no change"}}, "atoms_in_the_cell": {"Ge": 19, "Sb": 34, "Se": 24, "Te": 23}, "density_g_per_cm3": 5.421, "youngs_modulus_gpa": 23.425, "mean_coordination": 2.8, "mean_bond_length_angstrom": 2.694, "formation_energy_ev_per_atom": -0.026, "bulk_modulus_gpa": 20.038, "shear_modulus_gpa": 8.974, "failures": [], "structure_from_the_learned_potential": {"cubic_cell_side_angstrom": 14.594, "positions_angstrom": {"Ge": [[7.689, 11.654, 10.369], [7.923, 13.115, 0.212], [11.349, 9.297, 11.357], [6.897, 0.331, 11.295], [3.742, 12.907, 4.319], [2.267, 11.705, 5.93], [11.311, 8.015, 1.62], [7.614, 3.636, 9.622], [4.637, 8.644, 4.053], [8.759, 12.055, 12.636], [8.408, 1.831, 2.341], [11.579, 4.368, 2.78], [1.722, 9.957, 2.756], [13.508, 5.78, 10.154], [2.26, 6.551, 11.634], [11.938, 8.467, 7.908], [4.809, 6.274, 8.996], [12.731, 1.247, 5.442], [7.459, 6.16, 6.222]], "Sb": [[2.327, 0.134, 14.246], [13.341, 9.404, 0.337], [0.648, 4.011, 14.52], [0.78, 12.407, 2.527], [12.965, 3.684, 6.563], [0.173, 1.967, 11.561], [8.941, 0.409, 6.475], [4.247, 8.464, 14.452], [1.5, 1.299, 2.715], [6.285, 5.608, 2.255], [6.719, 9.162, 10.758], [10.79, 5.947, 13.491], [9.667, 10.513, 2.392], [3.791, 3.918, 7.916], [13.254, 0.57, 2.936], [0.485, 0.437, 6.474], [13.101, 7.426, 12.336], [7.182, 3.538, 13.161], [11.866, 11.857, 10.445], [1.393, 9.163, 8.729], [11.572, 3.877, 9.848], [0.261, 12.178, 12.221], [5.817, 1.025, 2.446], [2.998, 0.823, 5.106], [0.347, 13.551, 9.006], [10.227, 8.485, 5.815], [2.652, 11.789, 8.599], [7.814, 13.361, 4.344], [2.907, 13.256, 11.774], [14.095, 0.003, 13.57], [1.691, 4.129, 2.727], [9.274, 1.498, 12.722], [6.244, 3.974, 5.132], [6.891, 8.771, 5.598]], "Se": [[4.614, 6.236, 11.414], [10.385, 7.912, 9.66], [0.499, 8.185, 1.871], [3.896, 6.794, 2.717], [8.334, 5.204, 11.585], [6.067, 2.633, 7.37], [13.459, 10.262, 8.461], [9.72, 11.63, 4.697], [6.051, 13.255, 9.741], [1.908, 6.277, 13.97], [7.29, 11.312, 1.62], [7.208, 6.152, 8.643], [6.023, 14.569, 0.027], [1.218, 4.951, 10.255], [12.559, 5.868, 0.98], [11.407, 14.143, 6.45], [1.469, 8.818, 11.323], [0.737, 3.03, 7.341], [2.031, 0.665, 10.109], [12.442, 2.474, 1.432], [10.874, 13.08, 12.56], [3.892, 5.125, 5.624], [9.872, 5.928, 6.218], [2.576, 2.635, 13.321]], "Te": [[12.688, 1.248, 9.685], [2.231, 9.08, 5.25], [14.365, 12.218, 5.314], [6.629, 6.995, 14.415], [11.661, 3.363, 12.651], [4.274, 10.472, 2.039], [5.179, 10.518, 12.645], [9.632, 11.811, 8.635], [9.374, 2.583, 4.685], [13.808, 6.649, 7.708], [4.699, 8.878, 8.446], [9.299, 9.495, 13.093], [4.66, 3.388, 1.353], [9.873, 14.44, 1.399], [12.806, 11.908, 1.513], [8.866, 4.09, 1.085], [5.368, 2.5, 10.87], [2.006, 11.429, 14.349], [9.139, 1.175, 9.944], [8.23, 8.105, 3.175], [12.37, 8.621, 4.054], [13.881, 5.048, 4.202], [5.764, 12.355, 5.973]]}}, "structure_relaxed_by_dft": {"cubic_cell_side_angstrom": 14.69, "positions_angstrom": {"Ge": [[7.794, 11.742, 10.557], [7.985, 13.125, 0.302], [11.438, 9.249, 11.339], [6.921, 0.542, 10.767], [3.716, 13.093, 4.449], [2.262, 11.816, 6.056], [11.5, 8.187, 1.478], [7.752, 3.688, 9.516], [4.946, 9.074, 4.029], [8.874, 12.134, 12.801], [8.407, 1.871, 2.245], [11.655, 4.57, 2.826], [1.795, 10.084, 2.868], [13.64, 5.657, 10.276], [2.32, 6.628, 11.777], [12.128, 8.369, 7.873], [4.793, 6.378, 9.085], [13.026, 1.233, 5.423], [7.4, 6.346, 6.375]], "Sb": [[2.209, 0.021, 14.425], [13.66, 9.492, 0.293], [0.696, 4.081, 14.532], [0.692, 12.523, 2.69], [13.028, 3.711, 6.455], [0.159, 1.902, 11.597], [9.005, 0.482, 6.347], [4.383, 8.507, 0.015], [1.638, 1.448, 2.708], [6.448, 5.696, 2.211], [6.997, 9.183, 10.977], [11.013, 5.853, 13.576], [9.683, 10.42, 2.508], [3.679, 4.061, 7.937], [13.541, 0.694, 2.877], [0.554, 0.474, 6.722], [13.231, 7.437, 12.341], [7.203, 3.464, 13.176], [11.892, 11.833, 10.448], [1.379, 9.122, 8.769], [11.613, 3.761, 10.059], [0.109, 12.259, 12.105], [5.779, 1.115, 2.294], [2.949, 0.959, 5.211], [0.271, 13.39, 9.336], [10.273, 8.56, 5.858], [2.598, 11.757, 8.734], [7.768, 13.406, 4.305], [2.845, 13.142, 12.08], [14.089, 14.628, 13.583], [1.768, 4.295, 2.643], [8.699, 0.949, 12.704], [6.049, 4.313, 5.139], [6.765, 8.981, 6.075]], "Se": [[4.67, 6.334, 11.512], [10.509, 7.868, 9.625], [0.559, 8.294, 1.995], [4.173, 7.062, 2.807], [8.549, 4.989, 11.616], [5.914, 2.833, 7.279], [13.634, 10.22, 8.431], [9.702, 11.757, 4.748], [5.95, 13.19, 10.023], [2.084, 6.287, 14.128], [7.318, 11.288, 1.65], [7.195, 6.159, 8.798], [6.036, 14.548, 14.671], [1.303, 4.936, 10.495], [12.697, 5.966, 0.963], [11.486, 14.362, 6.408], [1.528, 8.874, 11.394], [0.615, 3.134, 7.499], [2.008, 0.487, 10.218], [12.297, 2.509, 1.55], [11.068, 12.992, 12.647], [3.695, 5.359, 5.671], [9.802, 6.012, 6.345], [2.53, 2.509, 13.418]], "Te": [[12.765, 1.168, 9.697], [2.448, 9.2, 5.284], [14.434, 12.29, 5.414], [6.852, 7.149, 14.537], [11.798, 3.234, 12.794], [4.169, 10.84, 1.834], [5.344, 10.474, 12.787], [9.618, 11.812, 8.69], [9.252, 2.699, 4.588], [14.016, 6.555, 7.84], [4.843, 8.99, 8.535], [9.35, 9.468, 13.049], [4.714, 3.532, 1.213], [9.912, 14.576, 1.419], [12.926, 11.951, 1.501], [8.897, 4.077, 0.894], [5.373, 2.646, 10.708], [2.092, 11.314, 14.419], [9.359, 1.068, 9.916], [8.176, 8.218, 3.479], [12.374, 8.719, 3.992], [14.026, 5.119, 4.166], [5.781, 12.607, 6.129]]}}, "run_times": ["melt and quench on a learned NEP in LAMMPS, and an anneal on PET-MAD-S 1.6, 6 runs (100 atoms): 847 to 1,179 s each on 4 vCPUs (AMD EPYC).", "r²SCAN+rVV10 relaxation in VASP, 6 runs (100 atoms): 532 to 2,432 s each on 16 vCPUs (AMD EPYC, Intel Xeon).", "r²SCAN response to a field in VASP, with no result, 3 runs: 71 to 9,428 s each on 16 vCPUs (AMD EPYC).", "r²SCAN+rVV10 elastic constants in VASP, 6 runs (100 atoms): 881 to 1,640 s each on 16 vCPUs (AMD EPYC).", "HSE06 levels in VASP, 4 runs (100 atoms): 128 to 255 s each on 16 vCPUs (AMD EPYC).", "r²SCAN optical spectrum in VASP, 4 runs (100 atoms): 590 to 1,163 s each on 16 vCPUs (AMD EPYC).", "r²SCAN response to a field in VASP (100 atoms): 5,348 s on 16 vCPUs (AMD EPYC).", "r²SCAN+rVV10 force constants in VASP (100 atoms): 679 s on 16 vCPUs (AMD EPYC)."]}